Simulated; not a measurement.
{"formula": "WNi6Zn", "space_group": "P4/mmm", "property": "Bader charges", "method": {"name": "r²SCAN, with Bader's analysis of the density", "program": "our DFT code", "known_error": "In our tests on over 100 crystals, our DFT code's and VASP's mean charges of an element differed by 0.01 e in the median, and by about 0.3 e at most, in perchlorates, where our DFT code's match a calculation with all the electrons."}, "notes": ["Sites are numbered by element in the order of the structure's list, and are given only where an element's atoms differ by 0.05 e or more.", "A Bader charge is not an oxidation state: in a salt it's usually smaller, and in an alloy it also counts how the atoms share the space.", "Our own script averages the atoms' charges, and gives any maximum of the density on a bond between two like atoms of a non-metal or metalloid to those atoms.", "Electrons between the atoms, as in an electride, count as an atom's unless the density has a maximum there.", "The values leave out spin–orbit coupling."], "structure": {"cell": {"a": 3.574, "c": 7.056}, "sites": [["W", "1a", 0, 0, 0], ["Ni", "1c", 0.5, 0.5, 0], ["Ni", "1d", 0.5, 0.5, 0.5], ["Ni", "4i", 0, 0.5, 0.2481], ["Zn", "1b", 0, 0, 0.5]], "relaxed_in": "r²SCAN", "starting_structure": "a calculated one from the Open Quantum Materials Database"}, "values": {"mean_charges_e": {"W": 0.87, "Ni": -0.2, "Zn": 0.31}, "charges_of_unlike_sites_e": {"Ni1": -0.26, "Ni2": -0.13, "Ni3": -0.2}, "mean_basin_volumes_Å3": {"W": 13.1, "Ni": 11.1, "Zn": 10.7}}, "ground_state": {"method": "r²SCAN", "program": "our DFT code", "energy_above_hull_meV_per_atom": 0, "magnetic_order": "none"}, "run_times": {"this_property": ["Our DFT code, r²SCAN single point with Bader charges (8 atoms, 968 k-points): 37 s on 4 vCPUs (AMD EPYC)."]}}